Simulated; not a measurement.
{"formula": "Cs3AuSe2", "space_group": "R-3c", "property": "effective masses", "method": {"name": "r²SCAN+rVV10 without spin–orbit coupling or phonons, as the bare bands' conductivity masses, averaged over each edge's carriers at 300 K", "program": "The DFT code and BoltzTraP2 26.3.1", "known_error": "In our tests against HSE06 with spin–orbit coupling, r²SCAN's mean masses were 8% off for the electrons of 12 semiconductors and 13% off for the holes of nine, which were mostly too light."}, "notes": ["A carrier's mass is the harmonic mean over directions.", "The distance to the next band is the least at one k-point, among the states within 0.1 eV of the edge.", "Spin–orbit coupling on its heavy atoms can change the masses markedly.", "Spin–orbit coupling splits a degenerate valence top, and can make the holes' density-of-states mass lighter.", "The remaining notes are on the crystal's structure and ground state.", "The gap in r²SCAN+rVV10 is typically 20 to 30% too narrow, by our tests.", "With spin–orbit coupling a gap in r²SCAN+rVV10 is usually too narrow, so it needn't be nearer the real one than the gap without."], "values": {"electron_mass_mₑ": 0.44, "electron_masses_by_direction_mₑ": {"in the ab plane": 0.66, "along c": 0.27}, "electron_density_of_states_mass_mₑ": 0.47, "effective_density_of_conduction_states_at_300_K_per_cm3": 8.1e+18, "conduction_bottom_at": "Γ", "distance_to_the_next_conduction_band_eV": 0.82, "hole_mass_mₑ": 2.4, "hole_masses_by_direction_mₑ": {"in the ab plane": 2.4, "along c": 2.6}, "hole_density_of_states_mass_mₑ": 3.5, "effective_density_of_valence_states_at_300_K_per_cm3": 1.7e+20, "valence_top_at": "Γ", "distance_to_the_next_valence_band_eV": 0.0}, "structure": {"cell": {"a": 9.743, "c": 18.889}, "sites": [["Cs", "18e", 0.2891, 0, 0.25], ["Au", "6b", 0, 0, 0], ["Se", "12c", 0, 0, 0.1287]], "relaxed_in": "r²SCAN+rVV10", "starting_structure": "a calculated one, made by putting other elements into a structure from the Materials Project or the Crystallography Open Database and relaxing it with the learned potential PET-OMat"}, "ground_state": {"method": "r²SCAN+rVV10", "program": "dft", "energy_above_hull_meV_per_atom": 0, "magnetic_order": "none"}, "notes_on_the_results": {"notes": ["Two bands meet at the valence top, to within 5 meV."]}, "run_times": {"this_property": ["r²SCAN+rVV10 single point with band energies (12 atoms, 3×3×3 k-mesh, bands at 19 k-points): 27 s on 4 vCPUs (Intel Xeon).", "r²SCAN+rVV10 single point with band energies, 5 runs (12 atoms, 3×3×3 k-mesh): from 19 s (bands at 112 k-points) to 62 s (bands at 320 k-points) on 16 vCPUs (Intel Xeon), summing to 2.9 min.", "BoltzTraP2, band interpolation and Boltzmann transport (12 atoms, 5 bands, 282 irreducible k-points): 5 s on 4 vCPUs (AMD EPYC).", "Together these used 48 vCPU-minutes."]}}